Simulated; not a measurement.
{"formula": "HgIn2Te4", "space_group": "I-42m", "property": "the electronic and static permittivities, Born charges and optical vibrations at Γ", "method": {"name": "the dielectric response, starting from the crystal as relaxed in r²SCAN+rVV10", "program": "our DFT code", "run_in": "r²SCAN+rVV10", "as_run": ["Our DFT code calculated the response to a field by perturbation theory in r²SCAN, and the vibrations at Γ from displacements in r²SCAN+rVV10, for the relaxed crystal."], "by_quantity": ["birefringence: r²SCAN, of the electrons alone, at long wavelengths; in size", "electronic permittivity: r²SCAN", "refractive index: r²SCAN, of the electrons alone, at long wavelengths"], "in_general": "Perturbation theory gives the electronic permittivity and, except in most magnets, the Born charges. Where it can't take the ground state's functional, another stands in. Harmonic vibrations give the ions' part. Against measurements, r²SCAN's electronic permittivity was typically 5% off (HSE06's 2%), at worst 31% high or 66% low, and the top frequency 3%. Across 120 crystals, r²SCAN's static permittivity was typically 4% off below 20, and 21% above. Our DFT code gives the electrons' response and force constants. A repeat uses VASP. Our own scripts take slopes where runs give only forces or Berry phases, impose symmetry and sum rules, find the modes, and apply Gonze and Lee's formulas.", "caveats": ["In our tests r²SCAN's ε∞ was 7% above measurement in GaAs, but 29% in Cu₂O, whose band edge has d states.", "Two orderings of Hg and In have been reported. This is the one in I-42m, and the one in I-4 is calculated apart."]}, "notes": ["Our DFT code calculated the response to a field by perturbation theory in r²SCAN, and the vibrations at Γ from displacements in r²SCAN+rVV10, for the relaxed crystal."], "caution": "Some of these results are doubtful; see the notes after them.", "structure": {"cell": {"a": 6.217, "c": 12.663}, "sites": [["Hg", "2a", 0, 0, 0], ["In", "4d", 0, 0.5, 0.25], ["Te", "8i", 0.2794, 0.2794, 0.1131]], "relaxed_in": "r²SCAN+rVV10", "starting_structure": "a guess, made by ordering Hg and In as in a defect stannite, in the cell of an entry of the Crystallography Open Database"}, "values": {"electronic_permittivity": "9.85 (in r²SCAN)", "static_permittivity": 14.4, "refractive_index": "3.139 (in r²SCAN)", "birefringence": "0.029 (in r²SCAN)", "lowest_optical_vibration_at_Γ_in_cm⁻¹": 37, "highest_vibration_at_Γ_without_the_longitudinal_shift_in_cm⁻¹": 178, "highest_vibration_at_Γ_with_the_longitudinal_shift_in_cm⁻¹": 191}, "notes_on_the_results": {"notes": ["Electronic permittivity ε∞, with the ions held: 9.91 in the plane of a and b and 9.73 along c, with a mean of 9.85. Well below the gap and above the vibrations, the mean gives a refractive index of 3.139, and the birefringence is 0.029, with the lower index for a field along c. In r²SCAN, whose gaps are usually too narrow, the least direct gap is only 0.86 eV, so the index and the figures that follow from it may be too large. In our tests r²SCAN's ε∞ was 7% above measurement in GaAs, but 29% in Cu₂O, whose band edge has d states.", "Born charges in e, as means over directions: Hg +2.68, In +2.83, Te −2.09 (principal values −2.71, −2.39 and −1.15).", "Static permittivity, with the ions free and the cell held: 13.6 in the plane of a and b and 16.0 along c, with a mean of 14.4. Of the 4.53 that the ions add to the mean, 1.41 comes from the vibration at 46 cm⁻¹ (kinetic energy 65% Hg and 32% Te), 1.07 from that at 118 cm⁻¹ (58% Te and 35% Hg) and 0.98 from that at 156 cm⁻¹ (53% Te and 47% In). The polar vibrations' mean frequency, weighted by what each adds and taken over inverse squares, is 72 cm⁻¹.", "Optical vibrations at Γ, without the longitudinal shift, in cm⁻¹: 37* (×2), 46*, 55, 63* (×2), 99, 118* (×2), 119*, 128, 130, 156* (×2), 157* (×2), 173, 178*. Those marked * are infrared-active. The lowest one's kinetic energy is 40% Hg, 36% Te and 25% In, and the highest one's 72% In and 27% Te. With the field that a long polar wave brings, the highest frequency in any direction is 191 cm⁻¹."], "on_the_method": {"caveats": ["In r²SCAN, whose gaps are usually too narrow, the least direct gap is only 0.86 eV, so the index and the figures that follow from it may be too large."]}}, "run_times": {"this_calculation": ["Our DFT code, r²SCAN+rVV10 finite-difference Γ-point phonons with their ground state (7 atoms, 5×5×5 k-mesh): 2.5 min on 16 vCPUs (Intel Xeon).", "Our DFT code, r²SCAN DFPT permittivity and Born charges with their ground state (7 atoms, 5×5×5 k-mesh, 10×10×10 non-uniform k-mesh for the field's response in a reduced basis): 2.6 min on 16 vCPUs (AMD EPYC).", "Together these used 82 vCPU-minutes."]}}